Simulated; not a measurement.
{"formula": "YMgNiCu", "space_group": "F-43m", "property": "plasma frequency and Fermi velocity", "method": {"name": "r²SCAN", "program": "The DFT code and BoltzTraP2 26.3.1", "known_error": "In our tests on 28 metals, its plasma frequencies missed the measured ones by 13% in the median and were mostly too high, most of all in the magnets Fe and FeSn, at 1.7 and 2.6 times the measured."}, "notes": ["BoltzTraP2 interpolated the bands from 256 irreducible k-points. The sums over the Fermi surface are at 300 K, without spin–orbit coupling. The plasma frequency is Drude's, unscreened. All electrons are taken to have one mean free path λ, which isn't calculated. Correlations that make electrons heavier are left out."], "structure": {"cell": {"a": 6.528}, "sites": [["Y", "4a", 0, 0, 0], ["Mg", "4b", 0.5, 0.5, 0.5], ["Ni", "4c", 0.25, 0.25, 0.25], ["Cu", "4d", 0.75, 0.75, 0.75]], "relaxed_in": "r²SCAN", "starting_structure": "a calculated one from the Alexandria database"}, "values": {"plasma_frequency_eV": 5.81, "rms_fermi_velocity_1e5_m_per_s": 5.97, "resistivity_times_mean_free_path_1e-16_ohm_m2": 9.05}, "ground_state": {"method": "r²SCAN", "program": "dft", "energy_above_hull_meV_per_atom": 99, "magnetic_order": "none"}, "notes_on_the_results": {"notes": ["On their own k-mesh, these sums have 0.63 states per eV and atom at the Fermi level."]}, "run_times": {"this_property": ["r²SCAN single point with band energies, 5 runs (4 atoms, 9×9×9 k-mesh): from 5 s (bands at 45 k-points) to 34 s (bands at 320 k-points) on 4 vCPUs, summing to 77 s.", "BoltzTraP2, band interpolation and Boltzmann transport, 3 runs (4 atoms, 4 bands): from 8 s (45 irreducible k-points) to 9 s (256 irreducible k-points) on 4 vCPUs (AMD EPYC), summing to 26 s.", "Together these used 6.9 vCPU-minutes."]}}